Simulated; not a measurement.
{"formula": "Au3In", "space_group": "I4/mmm", "property": "plasma frequency and Fermi velocity", "method": {"name": "r²SCAN", "program": "The DFT code and BoltzTraP2 26.3.1", "known_error": "In our tests on 28 metals, its plasma frequencies missed the measured ones by 13% in the median and were mostly too high, most of all in the magnets Fe and FeSn, at 1.7 and 2.6 times the measured."}, "notes": ["BoltzTraP2 interpolated the bands from 278 irreducible k-points. The sums over the Fermi surface are at 300 K, without spin–orbit coupling. The plasma frequency is Drude's, unscreened. All electrons are taken to have one mean free path λ, which isn't calculated. Correlations that make electrons heavier are left out."], "structure": {"cell": {"a": 4.148, "c": 8.543}, "sites": [["Au", "2a", 0, 0, 0], ["Au", "4d", 0, 0.5, 0.25], ["In", "2b", 0, 0, 0.5]], "relaxed_in": "r²SCAN", "starting_structure": "a calculated one from the Alexandria database"}, "values": {"plasma_frequency_eV": 8.13, "rms_fermi_velocity_1e5_m_per_s": 12.9, "resistivity_times_mean_free_path_1e-16_ohm_m2": 9.86, "lowest_plasma_frequency_eV": 7.58, "highest_plasma_frequency_eV": 8.39, "resistivity_times_mean_free_path_along_best_axis_1e-16_ohm_m2": 9.39, "resistivity_times_mean_free_path_along_worst_axis_1e-16_ohm_m2": 11.0}, "ground_state": {"method": "r²SCAN", "program": "dft", "energy_above_hull_meV_per_atom": 9, "magnetic_order": "none"}, "notes_on_the_results": {"notes": ["The plasma frequency is 8.39 eV in the ab plane and 7.58 along c, with a root mean square of 8.13. On their own k-mesh, these sums have 0.28 states per eV and atom at the Fermi level.", "The resistivity times λ is 9.39 × 10⁻¹⁶ Ω m² in the ab plane and 11.0 along c, with a harmonic mean of 9.86.", "The remaining notes are on the crystal's structure and ground state.", "Another structure of this formula, a measured one (COD 1510500) in space group Pmmn, lies 8 meV per atom below the crystal."]}, "run_times": {"this_property": ["r²SCAN single point with band energies, 3 runs (4 atoms, 600 k-points): from 7 s (bands at 100 k-points) to 12 s (bands at 320 k-points) on 4 vCPUs (AMD EPYC), summing to 30 s.", "BoltzTraP2, band interpolation and Boltzmann transport, 2 runs (4 atoms, 3 bands): 7 s (100 irreducible k-points) and 9 s (278 irreducible k-points) on 4 vCPUs (AMD EPYC).", "Together these used 3.1 vCPU-minutes."]}}